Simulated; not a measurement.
{"series": "exchange with a surface group, as the site's atoms change (reaction: SiCl₄(g) + H* → SiCl₃* + HCl(g); crystal: Si; face: (001)-2×1; cover of the other sites: H)", "what_changes": "the site's atoms", "about": "These values are gathered from the members' own records, and the series may have further members that aren't given here. A pair of members is compared in the methods that have both. The methods disagree on it if two put it in opposite orders, each by more than any stated margin, and it's otherwise too close to tell if one is within that margin. Signs are counted likewise. A percentage is null where the mean size is within the margin. Agreement between methods doesn't show that they're right.", "quantities": [{"quantity": "the adsorption energy, in eV", "methods_and_checks": [{"for": ["at a surface Ge atom next to Ge", "at a surface Ge atom next to Si"], "about": "Plane-wave PAW DFT on slabs in the DFT code, with no zero-point terms. A learned potential proposed the structures, r²SCAN+rVV10 converged them, and any other method is a single point on those. This sort of step hasn't been checked against measurements. Where 17 of our saddles' energies from the gas were set against experiments, mostly for small molecules on silicon and metals, r²SCAN+rVV10 was off by 0.38 eV on average (70% of their mean size), and too low in 16. On the same structures the error was 0.30 eV (55%) in rev-vdW-DF2, 0.28 eV (51%) in RPBE. RPBE has no dispersion term, so can put a state that dispersion binds, as it does a large adsorbed molecule, far too high. The methods' agreement is therefore also counted without it."}, {"for": ["at a surface Si atom"], "about": "Plane-wave PAW DFT on slabs in the DFT code, with no zero-point terms. A learned potential proposed the structures, r²SCAN+rVV10 converged them, and any other method is a single point on those. This sort of step hasn't been checked against measurements. Where 17 of our saddles' energies from the gas were set against experiments, mostly for small molecules on silicon and metals, r²SCAN+rVV10 was off by 0.38 eV on average (70% of their mean size), and too low in 16. On the same structures the error was 0.30 eV (55%) in rev-vdW-DF2, 0.28 eV (51%) in RPBE. RPBE has no dispersion term, so can put a state that dispersion binds, as it does a large adsorbed molecule, far too high. The methods' agreement is therefore also counted without it. A value “on a cluster” is a hybrid's on the slab, corrected to the named method on a cluster that is cut from it, and so isn't independent of that hybrid's."}], "members": [{"member": "at a surface Ge atom next to Ge", "r²SCAN+rVV10": -0.28, "HSE06-D3(BJ)": -0.44, "rev-vdW-DF2": -0.28, "RPBE": 0.28, "ωB97M-V": -0.37}, {"member": "at a surface Ge atom next to Si", "r²SCAN+rVV10": -0.29, "HSE06-D3(BJ)": -0.44, "rev-vdW-DF2": -0.29, "RPBE": 0.25, "ωB97M-V": -0.37}, {"member": "at a surface Si atom", "note": "Its own record lists a doubt.", "r²SCAN+rVV10": -0.29, "CCSD(T) on a cluster": -0.37, "HSE06-D3(BJ)": -0.45, "rev-vdW-DF2": -0.3, "RPBE": 0.26, "ωB97M-V": -0.38}], "agreement": {"margin": 0.03, "all methods but RPBE and CCSD(T) on a cluster": {"on_each_member's_sign": {"agree": 3, "disagree": 0}, "on_each_pair's_order": {"agree": 0, "disagree": 0, "too_close_to_tell": 3}}, "all methods": {"on_each_member's_sign": {"agree": 0, "disagree": 3}, "on_each_pair's_order": {"agree": 0, "disagree": 0, "too_close_to_tell": 3}}, "HSE06-D3(BJ) against r²SCAN+rVV10": {"on_each_member's_sign": {"agree": 3, "disagree": 0}, "on_each_pair's_order": {"agree": 0, "disagree": 0, "too_close_to_tell": 3}, "mean_difference": -0.157, "mean_absolute_difference_as_percent_of_the_mean_size": 54.7, "mean_absolute_difference_in_changes_between_members_as_percent_of_their_mean_size": null}, "rev-vdW-DF2 against r²SCAN+rVV10": {"on_each_member's_sign": {"agree": 3, "disagree": 0}, "on_each_pair's_order": {"agree": 0, "disagree": 0, "too_close_to_tell": 3}, "mean_difference": -0.00333, "mean_absolute_difference_as_percent_of_the_mean_size": 1.2, "mean_absolute_difference_in_changes_between_members_as_percent_of_their_mean_size": null}, "ωB97M-V against r²SCAN+rVV10": {"on_each_member's_sign": {"agree": 3, "disagree": 0}, "on_each_pair's_order": {"agree": 0, "disagree": 0, "too_close_to_tell": 3}, "mean_difference": -0.0867, "mean_absolute_difference_as_percent_of_the_mean_size": 30.2, "mean_absolute_difference_in_changes_between_members_as_percent_of_their_mean_size": null}, "RPBE against r²SCAN+rVV10": {"on_each_member's_sign": {"agree": 0, "disagree": 3}, "on_each_pair's_order": {"agree": 0, "disagree": 0, "too_close_to_tell": 3}, "mean_difference": 0.55, "mean_absolute_difference_as_percent_of_the_mean_size": 191.9, "mean_absolute_difference_in_changes_between_members_as_percent_of_their_mean_size": null}}}, {"quantity": "the reaction energy, in eV", "methods_and_checks": [{"for": ["at a surface Ge atom next to Ge", "at a surface Ge atom next to Si"], "about": "Plane-wave PAW DFT on slabs in the DFT code, with no zero-point terms. A learned potential proposed the structures, r²SCAN+rVV10 converged them, and any other method is a single point on those. This sort of step hasn't been checked against measurements. Where 17 of our saddles' energies from the gas were set against experiments, mostly for small molecules on silicon and metals, r²SCAN+rVV10 was off by 0.38 eV on average (70% of their mean size), and too low in 16. On the same structures the error was 0.30 eV (55%) in rev-vdW-DF2, 0.28 eV (51%) in RPBE. RPBE has no dispersion term, so can put a state that dispersion binds, as it does a large adsorbed molecule, far too high. The methods' agreement is therefore also counted without it."}, {"for": ["at a surface Si atom"], "about": "Plane-wave PAW DFT on slabs in the DFT code, with no zero-point terms. A learned potential proposed the structures, r²SCAN+rVV10 converged them, and any other method is a single point on those. This sort of step hasn't been checked against measurements. Where 17 of our saddles' energies from the gas were set against experiments, mostly for small molecules on silicon and metals, r²SCAN+rVV10 was off by 0.38 eV on average (70% of their mean size), and too low in 16. On the same structures the error was 0.30 eV (55%) in rev-vdW-DF2, 0.28 eV (51%) in RPBE. RPBE has no dispersion term, so can put a state that dispersion binds, as it does a large adsorbed molecule, far too high. The methods' agreement is therefore also counted without it. A value “on a cluster” is a hybrid's on the slab, corrected to the named method on a cluster that is cut from it, and so isn't independent of that hybrid's."}], "members": [{"member": "at a surface Ge atom next to Ge", "r²SCAN+rVV10": 0.32, "HSE06-D3(BJ)": 0.02, "rev-vdW-DF2": 0.19, "RPBE": 0.72, "ωB97M-V": 0.22}, {"member": "at a surface Ge atom next to Si", "r²SCAN+rVV10": 0.32, "HSE06-D3(BJ)": 0.03, "rev-vdW-DF2": 0.2, "RPBE": 0.73, "ωB97M-V": 0.23}, {"member": "at a surface Si atom", "note": "Its own record lists a doubt.", "r²SCAN+rVV10": 0.47, "CCSD(T) on a cluster": 0.37, "HSE06-D3(BJ)": 0.18, "rev-vdW-DF2": 0.35, "RPBE": 0.82, "ωB97M-V": 0.41}], "agreement": {"margin": 0.03, "all methods but RPBE and CCSD(T) on a cluster": {"on_each_member's_sign": {"agree": 1, "disagree": 0, "too_close_to_tell": 2}, "on_each_pair's_order": {"agree": 2, "disagree": 0, "too_close_to_tell": 1}}, "all methods": {"on_each_member's_sign": {"agree": 1, "disagree": 0, "too_close_to_tell": 2}, "on_each_pair's_order": {"agree": 2, "disagree": 0, "too_close_to_tell": 1}}, "HSE06-D3(BJ) against r²SCAN+rVV10": {"on_each_member's_sign": {"agree": 1, "disagree": 0, "too_close_to_tell": 2}, "on_each_pair's_order": {"agree": 2, "disagree": 0, "too_close_to_tell": 1}, "mean_difference": -0.293, "mean_absolute_difference_as_percent_of_the_mean_size": 79.3, "mean_absolute_difference_in_changes_between_members_as_percent_of_their_mean_size": 6.7}, "rev-vdW-DF2 against r²SCAN+rVV10": {"on_each_member's_sign": {"agree": 3, "disagree": 0}, "on_each_pair's_order": {"agree": 2, "disagree": 0, "too_close_to_tell": 1}, "mean_difference": -0.123, "mean_absolute_difference_as_percent_of_the_mean_size": 33.3, "mean_absolute_difference_in_changes_between_members_as_percent_of_their_mean_size": 6.7}, "ωB97M-V against r²SCAN+rVV10": {"on_each_member's_sign": {"agree": 3, "disagree": 0}, "on_each_pair's_order": {"agree": 2, "disagree": 0, "too_close_to_tell": 1}, "mean_difference": -0.0833, "mean_absolute_difference_as_percent_of_the_mean_size": 22.5, "mean_absolute_difference_in_changes_between_members_as_percent_of_their_mean_size": 26.7}, "RPBE against r²SCAN+rVV10": {"on_each_member's_sign": {"agree": 3, "disagree": 0}, "on_each_pair's_order": {"agree": 2, "disagree": 0, "too_close_to_tell": 1}, "mean_difference": 0.387, "mean_absolute_difference_as_percent_of_the_mean_size": 104.5, "mean_absolute_difference_in_changes_between_members_as_percent_of_their_mean_size": 40.0}}}]}